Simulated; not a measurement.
{"formula": "CuTaVS4", "space_group": "Imma", "property": "magnetic moments under pressure", "method": {"name": "r²SCAN, from cells of slightly less and more volume with the shape and atoms relaxed, at 0 K", "program": "dft", "known_error": "In our tests of r²SCAN on three strongly magnetic metals, the net moment's fall with pressure was within 12% of the measured one in two of them, but three times too small in YFe₂, and in 29 crystals whose d ln m/d ln V was 1 or more, another meta-GGA found no magnetic order in half, and typically differed by a factor of two in the rest."}, "notes": ["The values leave out spin–orbit coupling.", "The remaining notes are on the crystal's structure and ground state.", "Without a U, r²SCAN can turn an insulating sulfide or selenide with moments into a metal, as r²SCAN did GaV₄S₈ in our tests, though most such metals had no gap in HSE06 either.", "r²SCAN can give a metal moments that are too large, or that the real one lacks, and can choose the wrong order."], "values": {"log_moment_slope_with_log_volume": 0.75, "hydrostatic_bulk_modulus_GPa": 97.9}, "structure": {"cell": {"a": 7.016, "b": 7.148, "c": 9.987}, "sites": [["Cu", "4e", 0, 0.25, 0.622], ["Ta", "4c", 0.25, 0.25, 0.25], ["V", "4a", 0, 0, 0], ["S", "8h", 0, 0.0057, 0.2469], ["S", "8i", 0.2396, 0.25, 0.0056]], "relaxed_in": "r²SCAN", "starting_structure": "a calculated one from the Alexandria database"}, "ground_state": {"method": "r²SCAN", "program": "dft", "energy_above_hull_meV_per_atom": 24, "magnetic_order": "antiferromagnetic"}, "notes_on_the_results": {"notes": ["With 2% less and more volume (steps of 0.02 in ln V), and the shape and atoms relaxed, in the same magnetic order, the pressure changes by +2.06 and −1.86 GPa, which is a bulk modulus of 97.9 GPa. Each 1% of volume changes a by 0.32%, b by 0.34% and c by 0.34%.", "The integral of the spin density's size, which is 0.37 μB per atom, changes by −1.54% when squeezed and by +1.46% when stretched, so d ln m/d ln V is 0.75."]}, "run_times": {"this_property": ["r²SCAN relaxation in a fixed cell, 6 runs (28 atoms, 200 k-points, spin-polarised): from 48 s (3 steps) to 4.1 min (4 steps) on 16 vCPUs, summing to 15 min."]}}